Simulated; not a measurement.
{"formula": "BaPt3", "space_group": "R-3m", "property": "surface energy and work function", "of": {"face": "(1 0 -1 1)", "termination": "half a plane of Pt, with Pt at 1.22 Å and Ba at 1.93 Å beneath it as cut"}, "method": {"name": "r²SCAN on a slab", "program": "dft", "known_error": "In our r²SCAN tests, work functions were 0.2 eV too low on average and up to 0.7 (37 faces of 16 crystals), and five elements' mean surface energies within 21% of measurement; compounds' are untested."}, "notes": ["The surface stress is rough: in our test on one face of a metal, it went from 0.8 to 1.9 N/m with the mesh and the thickness.", "The cut leaves half of one plane on each side, and a face that ends in a whole plane can have very different values.", "The cut breaks 19.5 Ba–Pt (3.61 to 3.79 Å) and 15.6 Pt–Pt (2.65 to 2.69 Å) bonds per nm², for the two new faces together.", "The slab is bare and stoichiometric. A learned potential (PET-OMat) chose its cut and starting positions, from which r²SCAN relaxed it. A reconstruction may have been missed, and no other thickness was tried.", "The values leave out spin–orbit coupling."], "caution": "Some of these results are doubtful; see the notes after them.", "structure": {"cell": {"a": 4.576, "c": 16.3}, "sites": [["Ba", "3a", 0, 0, 0], ["Pt", "3b", 0, 0, 0.5], ["Pt", "6c", 0, 0, 0.182]], "relaxed_in": "r²SCAN", "starting_structure": "a calculated one from the Alexandria database", "slab": {"atoms": 32, "thickness_A": 15.4, "surface_cell": {"a": 6.04, "b": 8.85, "gamma": 106.9}}}, "values": {"surface_energy_J_per_m2": 1.38, "work_function_eV": 4.08, "tensile_surface_stress_averaged_over_directions_N_per_m": 1.1, "outer_atoms_move_out_from_slab_middle_A": {"Pt": -0.12}}, "ground_state": {"method": "r²SCAN", "program": "dft", "energy_above_hull_meV_per_atom": 0, "magnetic_order": "none"}, "notes_on_the_results": {"notes": ["Those differ slightly, which adds to the error of any difference between the runs, and can by itself fail a check.", "Another cut of this face gives 1.42 J/m², as the mean of its two sides."]}, "run_times": {"this_property": ["The learned potential PET-OMat, first guess at the structure, which DFT may not use (4 atoms): 12 s on 4 vCPUs (AMD EPYC).", "The learned potential PET-OMat, screening and relaxations of candidate slabs, 3 runs (at most 112 atoms): from 29 s (1 face) to 2.4 min (13 faces) on 16 vCPUs (Intel Xeon), summing to 3.4 min.", "r²SCAN relaxation in a fixed cell, 4 runs (cell with vacuum): from 23 s (16 atoms, 64 k-points, 5 steps) to 55 s (32 atoms, 30 k-points, 6 steps) on 16 vCPUs (AMD EPYC), summing to 2.3 min.", "r²SCAN single point (24 atoms, 84 k-points, cell with vacuum): 99 s on 16 vCPUs (Intel Xeon).", "r²SCAN single point, 5 runs: from 22 s (20 atoms, 96 k-points, cell with vacuum) to 64 s (32 atoms, 63 k-points, cell with vacuum) on 16 vCPUs, summing to 3.2 min.", "r²SCAN single point, 2 runs (4 atoms): 61 s (2,448 k-points) and 1.9 min (2,208 k-points) on 4 vCPUs.", "Together these used 3.0 vCPU-hours.", "These runs were for 4 cuts of its faces together."]}}